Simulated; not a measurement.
{"series": "Selective deposition: a molecule's loss from a layer of benzaldehyde on bare W(110), by each co-reactant", "what_changes": "the co-reactant", "about": "These values are gathered from the members' own records, and the series may have further members that aren't given here. A pair of members is compared in the methods that have both. The methods disagree on it if two put it in opposite orders, each by more than any stated margin, and it's otherwise too close to tell if one is within that margin. Signs are counted likewise. A percentage is null where the mean size is within the margin. Agreement between methods doesn't show that they're right.", "quantities": [{"quantity": "the energy of the fastest reaction's top, from the reactants, in eV", "methods_and_checks": ["Each member is the first loss from one small, full layer, of a molecule from its better-held half (or of the nearest pairs, for a disulfide). A molecule's going back as it came is left out of the losses by heat. Which sorts were searched depends on what lies near those molecules, such as a proton of the face's, so a difference between members may be their packings' doing. A lower path, or another reaction altogether, may exist. Plane-wave PAW DFT on slabs in the DFT code. Learned potentials proposed the structures, r²SCAN+rVV10 converged them, and any other method is a single point on those. Energies have no zero-point terms. The fastest of the searched reactions is taken for each member, by transition-state theory at 250 °C and 10 Pa, so its sort can change along the series. No rate can exceed the gas's collisions with a site. A star marks what is bound to the surface, and an amorphous face is one small patch, whose sites may not be typical. A product can fall back until its by-product leaves, or until a further step uses it up, which is assumed to take a second. An H atom that splits off an arriving molecule on a metal is assumed not to return. This method's transition states missed our check against measurements: r²SCAN+rVV10 put 18 of 19, mostly of small molecules on silicon and metals, lower against the gas than experiments do, and was off by 0.38 eV on average (76% of their mean size, or 3.7 decades in a rate at 250 °C), and rev-vdW-DF2 by 0.30 eV (59%). A second check judged r²SCAN+rVV10's mean errors by pass marks that we fixed beforehand. Its measurements are mostly of small molecules, and its desorptions mostly of weakly bound ones, near 200 K. The 55 free-energy barriers to desorption from metals were 22% off, mostly too high, which passes, but is no better than guessing one value for all (rev-vdW-DF2 was 30% off, mostly too low, and misses). Without Au and Ag r²SCAN+rVV10's error is 32%, which would miss. The 31 on bare oxides and graphite were 18% off, which passes (rev-vdW-DF2 was 29% off, and misses). The 20 prefactors of desorption were 1.5 decades off, mostly too high, which only just passes, but is no better than guessing one value for all. The 16 free-energy barriers to a first reaction on metals were 26% off, mostly too low, which misses (rev-vdW-DF2 was 26% off, mostly too low, and misses). The 14 free-energy barriers to a layer's decomposition on metals were 51% off, mostly too high, which misses, and is no better than guessing one value for all (rev-vdW-DF2 was 50% off, and misses). The worst was four times too high, in a perfect layer that left its fragments no free site, and 3 more layers gave no value. The 10 chances that a precursor reacts at a collision were 4.2 decades off, too high in 8, which misses, and is no better than guessing one value for all (rev-vdW-DF2 was 4.0 decades off, too high in 8, and misses). About half of those references are our estimates from the dose that saturates a face, whereas the calculation is for its best site. The 12 chances that H₂ or CH₄ reacts at a collision with a metal were 1.6 decades off, too high in 12, which passes (rev-vdW-DF2 was 1.0 decades off, too high in 10, and passes). The 43 full layers' densities were 27% off, which misses. On metals the outcome was right for 42 of 43 molecules that react on heating, and 18 of 27 that leave whole, which misses. Another 5 of its slowest cases hadn't ended. No rate was checked for a precursor of Mo, Ru or Hf, on a native oxide, or for any precursor on a layer. These are calculated steps on ideal slabs, and no forecast of whether or where a film grows, even where the methods agree. A rule that we built on such steps called 22 of 50 published cases of selective deposition rightly (44%), where always saying “no selectivity” gets 25."], "members": [{"member": "H₂ [hydrogen]", "note": "C₇H₅O* + H₂ → benzaldehyde + H*. In r²SCAN+rVV10 its products lie 2.51 eV above that top, which can matter more to its rate. Its cell is the wider one. The layer is crowded, in that its weakest molecule gains 0.3 eV less than a lone one in r²SCAN+rVV10. Any one molecule's loss can relieve that, so a fast loss may only thin the layer.", "r²SCAN+rVV10": 0.56, "rev-vdW-DF2": 0.66, "optB88-vdW": 0.76}]}, {"quantity": "the fastest reaction's barrier from the bound molecule, in eV", "methods_and_checks": ["Each member is the first loss from one small, full layer, of a molecule from its better-held half (or of the nearest pairs, for a disulfide). A molecule's going back as it came is left out of the losses by heat. Which sorts were searched depends on what lies near those molecules, such as a proton of the face's, so a difference between members may be their packings' doing. A lower path, or another reaction altogether, may exist. Plane-wave PAW DFT on slabs in the DFT code. Learned potentials proposed the structures, r²SCAN+rVV10 converged them, and any other method is a single point on those. Energies have no zero-point terms. The fastest of the searched reactions is taken for each member, by transition-state theory at 250 °C and 10 Pa, so its sort can change along the series. No rate can exceed the gas's collisions with a site. A star marks what is bound to the surface, and an amorphous face is one small patch, whose sites may not be typical. A product can fall back until its by-product leaves, or until a further step uses it up, which is assumed to take a second. An H atom that splits off an arriving molecule on a metal is assumed not to return. This method's transition states missed our check against measurements: r²SCAN+rVV10 put 18 of 19, mostly of small molecules on silicon and metals, lower against the gas than experiments do, and was off by 0.38 eV on average (76% of their mean size, or 3.7 decades in a rate at 250 °C), and rev-vdW-DF2 by 0.30 eV (59%). A second check judged r²SCAN+rVV10's mean errors by pass marks that we fixed beforehand. Its measurements are mostly of small molecules, and its desorptions mostly of weakly bound ones, near 200 K. The 55 free-energy barriers to desorption from metals were 22% off, mostly too high, which passes, but is no better than guessing one value for all (rev-vdW-DF2 was 30% off, mostly too low, and misses). Without Au and Ag r²SCAN+rVV10's error is 32%, which would miss. The 31 on bare oxides and graphite were 18% off, which passes (rev-vdW-DF2 was 29% off, and misses). The 20 prefactors of desorption were 1.5 decades off, mostly too high, which only just passes, but is no better than guessing one value for all. The 16 free-energy barriers to a first reaction on metals were 26% off, mostly too low, which misses (rev-vdW-DF2 was 26% off, mostly too low, and misses). The 14 free-energy barriers to a layer's decomposition on metals were 51% off, mostly too high, which misses, and is no better than guessing one value for all (rev-vdW-DF2 was 50% off, and misses). The worst was four times too high, in a perfect layer that left its fragments no free site, and 3 more layers gave no value. The 10 chances that a precursor reacts at a collision were 4.2 decades off, too high in 8, which misses, and is no better than guessing one value for all (rev-vdW-DF2 was 4.0 decades off, too high in 8, and misses). About half of those references are our estimates from the dose that saturates a face, whereas the calculation is for its best site. The 12 chances that H₂ or CH₄ reacts at a collision with a metal were 1.6 decades off, too high in 12, which passes (rev-vdW-DF2 was 1.0 decades off, too high in 10, and passes). The 43 full layers' densities were 27% off, which misses. On metals the outcome was right for 42 of 43 molecules that react on heating, and 18 of 27 that leave whole, which misses. Another 5 of its slowest cases hadn't ended. No rate was checked for a precursor of Mo, Ru or Hf, on a native oxide, or for any precursor on a layer. These are calculated steps on ideal slabs, and no forecast of whether or where a film grows, even where the methods agree. A rule that we built on such steps called 22 of 50 published cases of selective deposition rightly (44%), where always saying “no selectivity” gets 25."], "members": [{"member": "H₂ [hydrogen]", "note": "C₇H₅O* + H₂ → benzaldehyde + H*. In r²SCAN+rVV10 its products lie 2.51 eV above that top, which can matter more to its rate. Its cell is the wider one. The layer is crowded, in that its weakest molecule gains 0.3 eV less than a lone one in r²SCAN+rVV10. Any one molecule's loss can relieve that, so a fast loss may only thin the layer.", "r²SCAN+rVV10": 0.68, "rev-vdW-DF2": 0.7, "optB88-vdW": 0.76}]}, {"quantity": "the fastest reaction's effective free-energy barrier G at 250 °C and 10 Pa, in eV, such that its rate for a site is (kT/h) exp(−G/kT)", "methods_and_checks": ["Each member is the first loss from one small, full layer, of a molecule from its better-held half (or of the nearest pairs, for a disulfide). A molecule's going back as it came is left out of the losses by heat. Which sorts were searched depends on what lies near those molecules, such as a proton of the face's, so a difference between members may be their packings' doing. A lower path, or another reaction altogether, may exist. Plane-wave PAW DFT on slabs in the DFT code. Learned potentials proposed the structures, r²SCAN+rVV10 converged them, and any other method is a single point on those. Energies have no zero-point terms. The fastest of the searched reactions is taken for each member, by transition-state theory at 250 °C and 10 Pa, so its sort can change along the series. No rate can exceed the gas's collisions with a site. A star marks what is bound to the surface, and an amorphous face is one small patch, whose sites may not be typical. A product can fall back until its by-product leaves, or until a further step uses it up, which is assumed to take a second. An H atom that splits off an arriving molecule on a metal is assumed not to return. This method's transition states missed our check against measurements: r²SCAN+rVV10 put 18 of 19, mostly of small molecules on silicon and metals, lower against the gas than experiments do, and was off by 0.38 eV on average (76% of their mean size, or 3.7 decades in a rate at 250 °C), and rev-vdW-DF2 by 0.30 eV (59%). A second check judged r²SCAN+rVV10's mean errors by pass marks that we fixed beforehand. Its measurements are mostly of small molecules, and its desorptions mostly of weakly bound ones, near 200 K. The 55 free-energy barriers to desorption from metals were 22% off, mostly too high, which passes, but is no better than guessing one value for all (rev-vdW-DF2 was 30% off, mostly too low, and misses). Without Au and Ag r²SCAN+rVV10's error is 32%, which would miss. The 31 on bare oxides and graphite were 18% off, which passes (rev-vdW-DF2 was 29% off, and misses). The 20 prefactors of desorption were 1.5 decades off, mostly too high, which only just passes, but is no better than guessing one value for all. The 16 free-energy barriers to a first reaction on metals were 26% off, mostly too low, which misses (rev-vdW-DF2 was 26% off, mostly too low, and misses). The 14 free-energy barriers to a layer's decomposition on metals were 51% off, mostly too high, which misses, and is no better than guessing one value for all (rev-vdW-DF2 was 50% off, and misses). The worst was four times too high, in a perfect layer that left its fragments no free site, and 3 more layers gave no value. The 10 chances that a precursor reacts at a collision were 4.2 decades off, too high in 8, which misses, and is no better than guessing one value for all (rev-vdW-DF2 was 4.0 decades off, too high in 8, and misses). About half of those references are our estimates from the dose that saturates a face, whereas the calculation is for its best site. The 12 chances that H₂ or CH₄ reacts at a collision with a metal were 1.6 decades off, too high in 12, which passes (rev-vdW-DF2 was 1.0 decades off, too high in 10, and passes). The 43 full layers' densities were 27% off, which misses. On metals the outcome was right for 42 of 43 molecules that react on heating, and 18 of 27 that leave whole, which misses. Another 5 of its slowest cases hadn't ended. No rate was checked for a precursor of Mo, Ru or Hf, on a native oxide, or for any precursor on a layer. These are calculated steps on ideal slabs, and no forecast of whether or where a film grows, even where the methods agree. A rule that we built on such steps called 22 of 50 published cases of selective deposition rightly (44%), where always saying “no selectivity” gets 25."], "members": [{"member": "H₂ [hydrogen]", "note": "C₇H₅O* + H₂ → benzaldehyde + H*. In r²SCAN+rVV10 its products lie 2.51 eV above that top, which can matter more to its rate. In r²SCAN+rVV10 that rate is 10^-23.6 s⁻¹. Its cell is the wider one. The layer is crowded, in that its weakest molecule gains 0.3 eV less than a lone one in r²SCAN+rVV10. Any one molecule's loss can relieve that, so a fast loss may only thin the layer.", "r²SCAN+rVV10": 3.81, "rev-vdW-DF2": 3.42, "optB88-vdW": 3.27}]}]}